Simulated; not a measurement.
{"series": "Loss of nBu from M(nBu)Cl3 as a radical, in the gas", "what_changes": "the central atom, M", "about": "These values are gathered from the members' own records, and the series may have further members that aren't given here. A pair of members is compared in the methods that have both. The methods disagree on it if two put it in opposite orders, each by more than any stated margin, and it's otherwise too close to tell if one is within that margin. Signs are counted likewise. A percentage is null where the mean size is within the margin. Agreement between methods doesn't show that they're right.", "quantities": [{"quantity": "the reaction's enthalpy at 298 K, in kJ/mol", "methods_and_checks": [{"for": ["Ti(nBu)Cl3", "Zr(nBu)Cl3", "Hf(nBu)Cl3"], "about": "Single points, in Gaussian bases, on PBE0-D3(BJ) structures, with shared vibrational and spin–orbit terms. CCSD(T) is in a triple-zeta basis, with MP2's correction to quadruple zeta. A member may never have been made. The check that follows covers only the members that are marked as within it. On 30 measured transition metals' bond enthalpies (nearly all to F, Cl or methyl, and none of them to Zr or Hf), ωB97M-V is off by a mean of 18 kJ/mol (4.8%), and passes the marks that were set beforehand."}, {"for": ["Si(nBu)Cl3", "Ge(nBu)Cl3", "Sn(nBu)Cl3"], "about": "Single points, in Gaussian bases, on PBE0-D3(BJ) structures, with shared vibrational and spin–orbit terms. CCSD(T) is in a triple-zeta basis, with MP2's correction to quadruple zeta. A member may never have been made. The check that follows covers only the members that are marked as within it. On 36 measured main-group bond enthalpies (nearly all to H, halogens or alkyls, and none of them to Ga or In), ωB97M-V is off by a mean of 10 kJ/mol (3.1%), and passes the marks that were set beforehand."}], "members": [{"member": "Ti(nBu)Cl3", "note": "It's within the check. ωB97M-V's reaction energy is 27 kJ/mol below CCSD(T)'s 234 (both electronic), so the main value is unsure.", "ωB97M-V": 197.0, "PBE0-D3(BJ)": 202.0, "r²SCAN-D4": 214.9, "ωB97M(2)": 217.9, "CCSD(T)": 224.3}, {"member": "Zr(nBu)Cl3", "ωB97M-V": 281.2, "PBE0-D3(BJ)": 275.1, "r²SCAN-D4": 265.1, "ωB97M(2)": 284.1, "CCSD(T)": 284.1}, {"member": "Hf(nBu)Cl3", "ωB97M-V": 307.2, "PBE0-D3(BJ)": 298.0, "r²SCAN-D4": 286.8, "ωB97M(2)": 312.0, "CCSD(T)": 307.5}, {"member": "Si(nBu)Cl3", "note": "It's within the check.", "ωB97M-V": 388.2, "PBE0-D3(BJ)": 365.4, "r²SCAN-D4": 346.2, "ωB97M(2)": 391.1, "CCSD(T)": 384.1}, {"member": "Ge(nBu)Cl3", "note": "It's within the check.", "ωB97M-V": 319.4, "PBE0-D3(BJ)": 309.2, "r²SCAN-D4": 290.1, "ωB97M(2)": 332.9, "CCSD(T)": 332.8}, {"member": "Sn(nBu)Cl3", "note": "It's within the check.", "ωB97M-V": 279.0, "PBE0-D3(BJ)": 266.6, "r²SCAN-D4": 247.3, "ωB97M(2)": 287.9, "CCSD(T)": 286.1}], "agreement": {"margin": 4.0, "all methods": {"on_each_member's_sign": {"agree": 6, "disagree": 0}, "on_each_pair's_order": {"agree": 13, "disagree": 0, "too_close_to_tell": 2}}, "PBE0-D3(BJ) against ωB97M-V": {"on_each_member's_sign": {"agree": 6, "disagree": 0}, "on_each_pair's_order": {"agree": 14, "disagree": 0, "too_close_to_tell": 1}, "mean_difference": -9.28, "mean_absolute_difference_as_percent_of_the_mean_size": 3.7, "mean_absolute_difference_in_changes_between_members_as_percent_of_their_mean_size": 14.4}, "r²SCAN-D4 against ωB97M-V": {"on_each_member's_sign": {"agree": 6, "disagree": 0}, "on_each_pair's_order": {"agree": 13, "disagree": 0, "too_close_to_tell": 2}, "mean_difference": -20.3, "mean_absolute_difference_as_percent_of_the_mean_size": 8.9, "mean_absolute_difference_in_changes_between_members_as_percent_of_their_mean_size": 32.2}, "ωB97M(2) against ωB97M-V": {"on_each_member's_sign": {"agree": 6, "disagree": 0}, "on_each_pair's_order": {"agree": 14, "disagree": 0, "too_close_to_tell": 1}, "mean_difference": 8.98, "mean_absolute_difference_as_percent_of_the_mean_size": 3.0, "mean_absolute_difference_in_changes_between_members_as_percent_of_their_mean_size": 11.4}, "CCSD(T) against ωB97M-V": {"on_each_member's_sign": {"agree": 6, "disagree": 0}, "on_each_pair's_order": {"agree": 14, "disagree": 0, "too_close_to_tell": 1}, "mean_difference": 7.82, "mean_absolute_difference_as_percent_of_the_mean_size": 3.1, "mean_absolute_difference_in_changes_between_members_as_percent_of_their_mean_size": 18.2}}}, {"quantity": "the length of the bond that breaks, in Å", "methods_and_checks": ["Relaxed in PBE0-D3(BJ), in the DFT code. On 33 measured gas-phase bond lengths, PBE0-D3(BJ) is off by a mean of 0.009 Å (0.5%), and passes the marks that were set beforehand."], "members": [{"member": "Ti(nBu)Cl3", "PBE0-D3(BJ)": 2.02}, {"member": "Zr(nBu)Cl3", "PBE0-D3(BJ)": 2.159}, {"member": "Hf(nBu)Cl3", "PBE0-D3(BJ)": 2.161}, {"member": "Si(nBu)Cl3", "PBE0-D3(BJ)": 1.846}, {"member": "Ge(nBu)Cl3", "PBE0-D3(BJ)": 1.929}, {"member": "Sn(nBu)Cl3", "PBE0-D3(BJ)": 2.136}]}]}